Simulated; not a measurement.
{"formula": "Au8Zn3Al2", "space_group": "Cmmm", "property": "plasma frequency and Fermi velocity", "method": {"name": "r²SCAN", "program": "The DFT code and BoltzTraP2 26.3.1", "known_error": "In our tests on 28 metals, its plasma frequencies missed the measured ones by 13% in the median and were mostly too high, most of all in the magnets Fe and FeSn, at 1.7 and 2.6 times the measured."}, "notes": ["BoltzTraP2 interpolated the bands from 1080 irreducible k-points. The sums over the Fermi surface are at 300 K, without spin–orbit coupling. The plasma frequency is Drude's, unscreened. All electrons are taken to have one mean free path λ, which isn't calculated. Correlations that make electrons heavier are left out."], "structure": {"cell": {"a": 7.365, "b": 13.282, "c": 4.573}, "sites": [["Au", "4i", 0, 0.1772, 0], ["Au", "4i", 0, 0.3877, 0], ["Au", "8q", 0.2026, 0.1118, 0.5], ["Zn", "2c", 0.5, 0, 0.5], ["Zn", "4g", 0.187, 0, 0], ["Al", "4j", 0, 0.2793, 0.5]], "relaxed_in": "r²SCAN", "starting_structure": "a calculated one from the Alexandria database"}, "values": {"plasma_frequency_eV": 6.63, "rms_fermi_velocity_1e5_m_per_s": 10.1, "resistivity_times_mean_free_path_1e-16_ohm_m2": 11.9, "lowest_plasma_frequency_eV": 6.08, "highest_plasma_frequency_eV": 7.4, "resistivity_times_mean_free_path_along_best_axis_1e-16_ohm_m2": 10.3, "resistivity_times_mean_free_path_along_worst_axis_1e-16_ohm_m2": 13.1}, "ground_state": {"method": "r²SCAN", "program": "dft", "energy_above_hull_meV_per_atom": 34, "magnetic_order": "none"}, "notes_on_the_results": {"notes": ["The plasma frequency is 7.40 eV along c, 6.35 along b and 6.08 along a, with a root mean square of 6.63. On their own k-mesh, these sums have 0.29 states per eV and atom at the Fermi level.", "The resistivity times λ is 10.3 × 10⁻¹⁶ Ω m² along c, 12.7 along b and 13.1 along a, with a harmonic mean of 11.9."]}, "run_times": {"this_property": ["r²SCAN single point with band energies, 8 runs (13 atoms, 192 k-points): from 7 s (bands at 65 k-points) to 47 s (bands at 320 k-points) on 16 vCPUs, summing to 3.1 min.", "BoltzTraP2, band interpolation and Boltzmann transport, 4 runs (13 atoms, 8 bands): from 18 s (165 irreducible k-points) to 23 s (412 irreducible k-points) on 4 vCPUs (AMD EPYC), summing to 83 s.", "Together these used 56 vCPU-minutes."]}}